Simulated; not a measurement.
{"formula": "Sc5RuIn4", "space_group": "P4/mmm", "property": "plasma frequency and Fermi velocity", "method": {"name": "r²SCAN", "program": "The DFT code and BoltzTraP2 26.3.1", "known_error": "In our tests on 28 metals, its plasma frequencies missed the measured ones by 13% in the median and were mostly too high, most of all in the magnets Fe and FeSn, at 1.7 and 2.6 times the measured."}, "notes": ["BoltzTraP2 interpolated the bands from 264 irreducible k-points. The sums over the Fermi surface are at 300 K, without spin–orbit coupling. The plasma frequency is Drude's, unscreened. All electrons are taken to have one mean free path λ, which isn't calculated. Correlations that make electrons heavier are left out.", "These are the figures of the magnetic order that is given, and can change much with that order.", "The remaining notes are on the crystal's structure and ground state.", "r²SCAN can give a metal moments that are too large, or that the real one lacks, and can choose the wrong order."], "caution": "The crystal's structure or ground state is in some doubt; see the notes after the results.", "structure": {"cell": {"a": 3.25, "c": 20.067}, "sites": [["Sc", "1a", 0, 0, 0], ["Sc", "2g", 0, 0, 0.212], ["Sc", "2g", 0, 0, 0.4242], ["Ru", "1d", 0.5, 0.5, 0.5], ["In", "2h", 0.5, 0.5, 0.1059], ["In", "2h", 0.5, 0.5, 0.3159]], "relaxed_in": "r²SCAN", "starting_structure": "a calculated one from the Alexandria database"}, "values": {"plasma_frequency_eV": 3.48, "rms_fermi_velocity_1e5_m_per_s": 4.26, "resistivity_times_mean_free_path_1e-16_ohm_m2": 20.2, "lowest_plasma_frequency_eV": 3.06, "highest_plasma_frequency_eV": 3.67, "resistivity_times_mean_free_path_along_best_axis_1e-16_ohm_m2": 19.1, "resistivity_times_mean_free_path_along_worst_axis_1e-16_ohm_m2": 23.0, "spin_polarisation_of_current_percent": -10}, "ground_state": {"method": "r²SCAN", "program": "dft", "energy_above_hull_meV_per_atom": 8, "magnetic_order": "ferrimagnetic", "kind_of_order_is_decided_in_this_method": false}, "notes_on_the_results": {"notes": ["The plasma frequency is 3.67 eV in the ab plane and 3.06 along c, with a root mean square of 3.48.", "The resistivity times λ is 19.1 × 10⁻¹⁶ Ω m² in the ab plane and 23.0 along c, with a harmonic mean of 20.2.", "The mean plasma frequency is 2.33 eV for the majority spin and 2.59 eV for the minority spin, which add in squares. In these sums the two spins have 0.26 and 0.28 states per eV and atom, with root-mean-square velocities of 4.09 and 4.42 × 10⁵ m/s. With one relaxation time, the current's spin polarisation is 10%, in favour of the minority spin.", "The remaining notes are on the crystal's structure and ground state.", "The magnetic order is undecided, since the lowest states are too close to rank with confidence."]}, "run_times": {"this_property": ["r²SCAN single point with band energies, 5 runs (10 atoms, 484 k-points, spin-polarised): from 22 s (bands at 120 k-points) to 38 s (bands at 320 k-points) on 16 vCPUs (AMD EPYC), summing to 2.5 min.", "BoltzTraP2, band interpolation and Boltzmann transport, 3 runs (10 atoms, 14 bands): from 8 s (56 irreducible k-points) to 12 s (264 irreducible k-points) on 4 vCPUs (AMD EPYC), summing to 32 s.", "Together these used 42 vCPU-minutes."]}}